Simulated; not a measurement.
{"formula": "K2GeF6", "space_group": "P6_3mc", "property": "lattice thermal conductivity", "of": {"temperature_K": 600}, "method": {"name": "the phonons' Boltzmann equation with three-phonon, four-phonon and isotope scattering, and wave-like tunnelling between branches, on forces from r²SCAN", "program": "The DFT code, phono3py 4.13 and FourPhonon 1.3, with our own scripts for the force constants", "known_error": "In our tests near 300 K, some in PBEsol, crystals that were too anharmonic for this method or had imaginary modes came out at 0.3 to 4 times the measured value."}, "notes": ["The crystal is taken as perfectly ordered, and any mixing of its elements on one kind of site, as in a solid solution, would usually lower the conductivity, and greatly if their masses differ widely.", "An element's sites are numbered in the order in which the structure lists them.", "Wavevectors q are in the reciprocal axes of the conventional cell.", "The remaining notes are on the crystal's structure and ground state.", "The gap of a halide in r²SCAN is typically 25 to 35% too narrow, by our tests."], "caution": "Some of these results are doubtful; see the notes after them.", "structure": {"cell": {"a": 5.696, "c": 9.26}, "sites": [["K", "2a", 0, 0, 0], ["K", "2b", "1/3", "2/3", 0.2237], ["Ge", "2b", "1/3", "2/3", 0.8402], ["F", "6c", 0.1811, 0.8189, 0.7327], ["F", "6c", 0.4817, 0.5183, 0.9546]], "relaxed_in": "r²SCAN", "starting_structure": "a calculated one from the Materials Project"}, "values": {"conductivity_W_per_m_K": null}, "ground_state": {"method": "r²SCAN", "program": "dft", "energy_above_hull_meV_per_atom": 0, "magnetic_order": "none"}, "notes_on_the_results": {"notes": ["The conductivity isn't settled, since at 600 K the calculated widths of its phonons are on average 30.7% of their frequencies, counting none as over 100%, and we trust this perturbation theory only up to 8%. Without four-phonon scattering, whose calculated rates are unsure once they are so high, the mean width would be 9.1%. The fitted force constants give no imaginary phonon.", "The solution itself came to 0.56 W/(m K), as a mean over directions. That and the figures below may be far off, and count as no values. In our tests, crystals that were too anharmonic mostly came out at 0.4 to 0.9 times their measured conductivities, but CuI at 4 times. The force constants were fitted to the forces in 78 randomly displaced supercells, with Born charges found by perturbation theory with r²SCAN.", "By direction, the solution came to 0.58 W/(m K) in the plane of a and b, and 0.53 along c.", "The heat capacity is 2.73 MJ/(m³ K). In displacements as large as classical thermal motion's, the cubic forces are 27% of the harmonic ones. The strongest bonds set that figure, which says little of a loosely held atom. Over all the modes, most of which carry little heat, the phonons' widths are on average 30.7% of their frequencies, and would be 9.1% without four-phonon scattering. Four-phonon collisions make 35% of the scattering of those that carry the heat.", "Half of the heat is carried by phonons below 36 cm⁻¹, and nine tenths below 327, in a spectrum that reaches 641 and whose widest gap runs from 375 to 474. Half is carried by free paths of over 2.3 nm, in modes that hold 0.55% of the heat capacity. Half is carried by phonons that are faster than 2.0 km/s, and half by those that live longer than 1.2 ps. These medians follow whichever modes still carry the heat, so more scattering can raise them.", "By frequency, in steps of 50 cm⁻¹ from zero, the shares of the heat are 68, 18, 1, 1, 1, 0, 4 and 3%, with 4% above 400. By branch, counted from the lowest at each wavevector, the first 6 carry 22, 26, 25, 4, 5 and 0%, and the other 48 together 17%.", "These are the 8 modes with the largest shares of the heat on this mesh of 405 wavevectors, each with its number of equivalent wavevectors, its frequency, speed and lifetime, and their joint share: branch 3 at q = (1/9, 0, 0), ×6, 29 cm⁻¹, 3.8 km/s, 2.9 ps, 10.0%; branch 3 at q = (1/9, 0, 1/5), ×12, 38 cm⁻¹, 3.5 km/s, 1.4 ps, 7.0%; branch 2 at q = (1/9, 0, 1/5), ×12, 22 cm⁻¹, 2.1 km/s, 3.0 ps, 5.5%; branch 1 at q = (1/9, 0, 1/5), ×12, 22 cm⁻¹, 2.0 km/s, 2.4 ps, 4.2%; branch 2 at q = (1/9, 0, 0), ×6, 16 cm⁻¹, 2.1 km/s, 3.6 ps, 4.0%; branch 3 at q = (0, 0, 1/5), ×2, 26 cm⁻¹, 3.6 km/s, 3.2 ps, 3.6%; branch 1 at q = (1/9, 0, 0), ×6, 16 cm⁻¹, 2.0 km/s, 3.5 ps, 3.5%; branch 2 at q = (1/9, 1/9, 1/5), ×12, 32 cm⁻¹, 2.1 km/s, 1.4 ps, 2.1%. The modes nearest Γ also stand for the longer waves that the mesh misses, so their shares, and those of the lowest frequencies, depend on the mesh. The four-phonon rates are sampled at random, so the lifetime and share of a mode that is scattered mostly that way can be far off.", "It would be 34% higher without four-phonon scattering, the same with one isotope of each element, and the same by relaxation times. Tunnelling between modes gives 70% of it, or 0.39 W/(m K), which is left out of the shares of the heat above. Our own correction for the longest sound waves, which phono3py's mesh samples poorly, gives 5% of the conductivity. In grains of 100 nm, whose walls scatter every phonon, it is 0.56 W/(m K), or 100% as much. That includes 0.39 W/(m K) of tunnelling, which was calculated again with the walls' scattering added to the modes' widths. Of the heat in those grains, tunnelling aside, half is carried below 37 cm⁻¹ and nine tenths below 330, and the lowest three branches carry 72%. With tunnelling, the conductivity within such a grain is 0.58 W/(m K) along a, 0.58 along b and 0.52 along c. Tunnelling isn't calculated again for the mean values without four-phonon scattering and with one isotope of each element, but is held at 0.39 W/(m K).", "By the fitted force constants, the lowest optical mode at Γ is 52 cm⁻¹, moving the atoms mostly perpendicular to c, with 56% of its kinetic energy on F (44% on F2 and 12% on F1), 28% on Ge and 16% on K; and the lowest mode of the waves that double the cell, at A, is 34 cm⁻¹, moving the atoms mostly perpendicular to c, with 46% of its kinetic energy on F (25% on F2 and 20% on F1), 28% on Ge and 26% on K (14% on K2 and 12% on K1). Under 40 cm⁻¹ the fit can be off by tens of cm⁻¹, and can hide a weak instability. A mode can be low because its atoms are heavy, so these shares needn't show which atom is held most loosely.", "At 600 K its phonons are strongly damped. Heat then also shifts their frequencies, which is left out, and can change the value by a third or more.", "A separate calculation of its harmonic spectrum, by frozen waves, found no imaginary mode at its own wavevectors."]}, "run_times": {"this_property": ["Drawing of randomly displaced supercells: 1 s on 4 vCPUs (AMD EPYC).", "r²SCAN single point, 78 runs: from 7 s (54 atoms, 2×2×2 k-mesh) to 22 s (90 atoms, 6 k-points) on 16 vCPUs (AMD EPYC), summing to 15 min.", "r²SCAN single point, 4 runs (54 atoms, 6 k-points): 14 to 16 s each on 4 vCPUs (AMD EPYC), summing to 61 s.", "r²SCAN DFPT permittivity and Born charges with their ground state (18 atoms, 48 k-points, further k-points of its own for the field's response): 3 s on one H100 GPU.", "phono3py and FourPhonon, phonon Boltzmann transport with three-phonon scattering and randomly sampled four-phonon processes, after a fit of force constants to given forces (18 atoms, 405 three-phonon q-points): 2.7 min on 16 vCPUs (AMD EPYC).", "Together these used 4.7 vCPU-hours and 3 s of an H100."]}}